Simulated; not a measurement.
{"formula": "NH4HPO3F", "space_group": "P-1", "property": "Bader charges", "method": {"name": "r²SCAN+rVV10, with Bader's analysis of the density", "program": "our DFT code", "known_error": "In our tests on over 100 crystals, our DFT code's and VASP's mean charges of an element differed by 0.01 e in the median, and by about 0.3 e at most, in perchlorates, where our DFT code's match a calculation with all the electrons."}, "notes": ["Sites are numbered by element in the order of the structure's list, and are given only where an element's atoms differ by 0.05 e or more.", "A Bader charge is not an oxidation state: in a salt it's usually smaller, and in an alloy it also counts how the atoms share the space.", "Our own script averages the atoms' charges, and gives any maximum of the density on a bond between two like atoms of a non-metal or metalloid to those atoms.", "The remaining notes are on the crystal's structure and ground state.", "In a crystal of molecules, the gap in r²SCAN+rVV10 was typically 35 to 45% narrower than by G₀W₀ in our tests."], "structure": {"cell": {"a": 7.297, "b": 7.416, "c": 7.654, "alpha": 84.87, "beta": 84.75, "gamma": 67}, "sites": [["N", "2i", 0.1999, 0.2921, 0.3908], ["N", "2i", 0.2215, 0.7938, 0.0997], ["H", "2i", 0.0664, 0.3005, 0.4559], ["H", "2i", 0.1248, 0.7678, 0.0255], ["H", "2i", 0.1905, 0.2737, 0.2603], ["H", "2i", 0.1933, 0.9425, 0.0904], ["H", "2i", 0.2003, 0.7493, 0.2294], ["H", "2i", 0.2227, 0.4182, 0.406], ["H", "2i", 0.3142, 0.1725, 0.4404], ["H", "2i", 0.3672, 0.7168, 0.0568], ["H", "2i", 0.3775, 0.5454, 0.7883], ["H", "2i", 0.4861, 0.0998, 0.713], ["P", "2i", 0.253, 0.2623, 0.905], ["P", "2i", 0.2837, 0.7688, 0.5616], ["O", "2i", 0.1352, 0.2049, 0.0537], ["O", "2i", 0.1839, 0.6673, 0.4669], ["O", "2i", 0.3463, 0.4034, 0.9366], ["O", "2i", 0.3932, 0.8762, 0.4527], ["O", "2i", 0.4023, 0.074, 0.8174], ["O", "2i", 0.4211, 0.638, 0.7062], ["F", "2i", 0.1015, 0.3678, 0.7571], ["F", "2i", 0.1101, 0.9269, 0.671]], "relaxed_in": "r²SCAN+rVV10", "starting_structure": "a measured one from the Crystallography Open Database"}, "values": {"mean_charges_e": {"N": -1.19, "H": 0.54, "P": 3.88, "O": -1.52, "F": -0.85}, "charges_of_unlike_sites_e": {"H1": 0.51, "H2": 0.5, "H3": 0.51, "H4": 0.52, "H5": 0.51, "H6": 0.51, "H7": 0.5, "H8": 0.51, "H9": 0.67, "H10": 0.68, "O1": -1.54, "O2": -1.54, "O3": -1.53, "O4": -1.55, "O5": -1.48, "O6": -1.48}, "mean_basin_volumes_Å3": {"N": 14.9, "H": 2.2, "P": 2.9, "O": 17.0, "F": 15.1}}, "ground_state": {"method": "r²SCAN+rVV10", "program": "our DFT code", "energy_above_hull_meV_per_atom": 0, "magnetic_order": "none"}, "notes_on_the_results": {"notes": ["The remaining notes are on the crystal's structure and ground state.", "Its volume ends 6% smaller than in the measured structure from which it began. The calculation leaves out thermal and zero-point expansion."]}, "run_times": {"this_property": ["Our DFT code, r²SCAN+rVV10 single point with Bader charges (44 atoms, 120 k-points): 30 s on 16 vCPUs (AMD EPYC)."]}}